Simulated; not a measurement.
{"formula": "ZnMo6Te6", "space_group": "C2", "property": "one free layer's structure and bands, and the energy to peel it off the crystal", "method": {"name": "r²SCAN+rVV10", "program": "dft", "known_error": "In our tests its exfoliation energies lay within the wide scatter of measurements for three crystals and 35% under the one measurement for a fourth, and of gapless layers only graphene has been compared, whose work function it put 0.3 eV too low."}, "notes": ["The layer's values leave out spin–orbit coupling.", "The shortest contact between the crystal's layers is Te–Te.", "The layer was relaxed with about 14 Å of vacuum between its images, keeping its symmetry, and wasn't tested for distortions or unstable vibrations. Its cell is converged to about 0.3% by its stress, with any steps made between relaxations in fixed cells.", "The space group and the ground state are the bulk crystal's, as are the sizes of the errors in the later notes, though their warnings about the method hold for the layer too."], "caution": "The crystal's structure or ground state is in some doubt; see the notes after the results.", "values": {"exfoliation_energy_meV_per_Å2": 20.0, "exfoliation_energy_meV_per_atom": 62, "layer_band_gap_eV": 0.0, "layer_work_function_eV": 4.36, "layer_magnetic_order": "none", "layer_thickness_between_outermost_nuclei_Å": 6.44, "layer_strain_when_freed_percent": 0.0, "layer_spacing_in_the_crystal_Å": 8.13, "shortest_contact_between_layers_Å": 3.96}, "structure": {"free_layer": {"layer_group_in_its_standard_setting": "c222", "cell": {"a": 4.564, "b": 9.171, "gamma": 104.41}, "columns": ["element", "x", "y", "height_Å"], "atoms": [["Zn", 0.0, 0.0, 0.0], ["Mo", 0.0, 0.5, -1.509], ["Mo", 0.4256, 0.3508, -0.756], ["Mo", 0.5744, 0.6492, -0.756], ["Mo", 0.0748, 0.6492, 0.756], ["Mo", 0.9252, 0.3508, 0.756], ["Mo", 0.5, 0.5, 1.509], ["Te", 0.5, 0.5, -3.22], ["Te", 0.1695, 0.8174, -1.74], ["Te", 0.8305, 0.1826, -1.74], ["Te", 0.3521, 0.1826, 1.74], ["Te", 0.6479, 0.8174, 1.74], ["Te", 0.0, 0.5, 3.22]], "relaxed_in": "r²SCAN+rVV10"}, "bulk_crystal": {"cell": {"a": 17.766, "b": 4.564, "c": 9.639, "beta": 122.49}, "sites": [["Zn", "2a", 0, 0, 0], ["Mo", "4c", 0.1485, 0.7695, 0.91], ["Mo", "4c", 0.1945, 0.2694, 0.8141], ["Mo", "4c", 0.2039, 0.2698, 0.0957], ["Te", "4c", 0.0295, 0.2808, 0.7912], ["Te", "4c", 0.1318, 0.7698, 0.6042], ["Te", "4c", 0.1566, 0.759, 0.2195]], "relaxed_in": "r²SCAN+rVV10", "starting_structure": "a guess, made by putting other elements into another crystal's structure, and relaxing or resizing it with learned potentials"}}, "ground_state": {"method": "r²SCAN+rVV10", "program": "dft", "energy_above_hull_meV_per_atom": 9, "magnetic_order": "none"}, "notes_on_the_results": {"notes": ["The layer's bands touch or nearly do, so in this method any gap is under 0.05 eV.", "The remaining notes are on the crystal's structure and ground state.", "The ground state's bands, in r²SCAN+rVV10, touch or overlap only slightly, and that functional can close a real gap."]}, "run_times": {"this_property": ["r²SCAN+rVV10 single point, 12 runs (13 atoms): from 26 s (72 k-points, cell with vacuum) to 84 s (576 k-points) on 16 vCPUs (AMD EPYC), summing to 13 min.", "r²SCAN+rVV10 relaxation in a fixed cell, 3 runs (13 atoms, 72 k-points, cell with vacuum): from 39 s (7 steps) to 50 s (5 steps) on 16 vCPUs (AMD EPYC), summing to 2.1 min.", "r²SCAN+rVV10 single point with band energies, 3 runs (13 atoms, 72 k-points, cell with vacuum): from 36 s (bands at 25 k-points) to 58 s (bands at 67 k-points) on 16 vCPUs (AMD EPYC), summing to 2.4 min.", "Together these used 4.7 vCPU-hours."]}}